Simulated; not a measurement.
{"formula": "ZrTe3O8", "space_group": "Ia-3", "property": "relaxed structure and ground state", "method": {"name": "revPBE+D3", "program": "dft", "in_general": "The crystal is relaxed with density functional theory in a plane-wave PAW code, using revPBE+D3, with spin. That is revPBE, a GGA functional, with the D3(BJ) correction for dispersion forces. DFT starts from a learned potential's guess (PET-MAD or PET-OMat) where that lies near the starting structure, and from the starting structure too where the guess goes far. A few collinear magnetic orders are tried wherever a moment survives, and the relaxation keeps the starting symmetry unless such an order lowers it. All this is at 0 K, for perfectly ordered crystals, without zero-point energy, spin–orbit coupling or a Hubbard U."}, "structure": {"cell": {"a": 11.216}, "sites": [["Zr", "8a", 0, 0, 0], ["Te", "24d", 0.2153, 0, 0.25], ["O", "16c", 0.1707, 0.1707, 0.1707], ["O", "48e", 0.0667, 0.133, 0.6116]], "relaxed_in": "revPBE+D3", "starting_structure": "a measured one from the Crystallography Open Database", "before_relaxation": {"space_group": "Ia-3", "cell": {"a": 11.308}, "sites": [["Zr", "8a", 0, 0, 0], ["Te", "24d", 0.2064, 0, 0.25], ["O", "16c", 0.1707, 0.1707, 0.1707], ["O", "48e", 0.0621, 0.138, 0.6035]]}}, "values": {"volume_Å3_per_atom": 14.7, "density_g_per_cm3": 5.67, "formation_energy_eV_per_atom": -1.568, "band_gap_eV": 3.68, "least_direct_gap_eV": 3.68, "magnetic_order": "none"}, "measured": ["Measured at an unlisted temperature: a = 11.308 Å (Zeitschrift für Kristallographie - New Crystal Structures 218, 293, 2003; COD 8100418). The relaxed volume is 2.4% smaller. In the measured cell, the relaxed fractional coordinates put every atom within 0.12 Å of its measured place."], "notes_on_the_results": {"notes": ["Relaxed ZrTe₃O₈: space group Ia-3, 48 atoms in the primitive cell, 14.70 Å³ per atom, 5.67 g/cm³", "Neighbours: Zr has 6 O at 2.09 Å [ZrO₆ octahedron]. Te has 4 O (2 at 1.91 and 2 at 2.17 Å, the nearest two 105° apart). O1 has 3 Te at 2.17 Å. O2 has 1 Te at 1.91 Å and 1 Zr at 2.09 Å (Te–O–Zr 136°).", "Formation energy: −1.568 eV per atom, from hcp Zr (space group P6_3/mmc), trigonal Te (space group P3_121) and O₂ molecules.", "Magnetism: no moments survive from a start with parallel spins.", "Band gap (revPBE+D3): 3.68 eV, direct, at Γ."]}, "run_times": {"this_calculation": ["The learned potential PET-MAD, first guess at the structure, which DFT may not use (48 atoms): 19 s on 4 vCPUs (AMD EPYC).", "revPBE+D3 single point, 2 runs (48 atoms): 17 s (4×4×4 k-mesh) and 26 s (3×3×3 k-mesh, spin-polarised) on 4 vCPUs (AMD EPYC).", "revPBE+D3 relaxation (48 atoms, 3×3×3 k-mesh, 7 steps): 8 s on 16 vCPUs (AMD EPYC).", "revPBE+D3 single point with band energies (48 atoms, 3×3×3 k-mesh, bands at 25 k-points): 19 s on 16 vCPUs (AMD EPYC).", "revPBE+D3 single point with band energies (48 atoms, 3×3×3 k-mesh, bands at 2 k-points): 10 s on 4 vCPUs (AMD EPYC).", "s-dftd3, D3 dispersion energies at several volumes (48 atoms): 1 s on 4 vCPUs (AMD EPYC).", "Together these used 12 vCPU-minutes."]}}